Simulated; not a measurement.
{"formula": "Zn5GaAl2", "space_group": "Immm", "property": "plasma frequency and Fermi velocity", "method": {"name": "r²SCAN", "program": "The DFT code and BoltzTraP2 26.3.1", "known_error": "In our tests on 28 metals, its plasma frequencies missed the measured ones by 13% in the median and were mostly too high, most of all in the magnets Fe and FeSn, at 1.7 and 2.6 times the measured."}, "notes": ["BoltzTraP2 interpolated the bands from 5719 irreducible k-points. The sums over the Fermi surface are at 300 K, without spin–orbit coupling. The plasma frequency is Drude's, unscreened. All electrons are taken to have one mean free path λ, which isn't calculated. Correlations that make electrons heavier are left out."], "values": {"plasma_frequency_eV": 9.18, "rms_fermi_velocity_1e5_m_per_s": 12.7, "resistivity_times_mean_free_path_1e-16_ohm_m2": 7.78, "lowest_plasma_frequency_eV": 8.11, "highest_plasma_frequency_eV": 10.09, "resistivity_times_mean_free_path_along_best_axis_1e-16_ohm_m2": 6.64, "resistivity_times_mean_free_path_along_worst_axis_1e-16_ohm_m2": 9.66}, "structure": {"cell": {"a": 2.949, "b": 8.568, "c": 10.041}, "sites": [["Zn", "2a", 0, 0, 0], ["Zn", "8l", 0, 0.2861, 0.3675], ["Ga", "2d", 0.5, 0, 0.5], ["Al", "4i", 0, 0, 0.2713]], "relaxed_in": "r²SCAN", "starting_structure": "a calculated one from the Alexandria database"}, "ground_state": {"method": "r²SCAN", "program": "dft", "energy_above_hull_meV_per_atom": 118, "magnetic_order": "none"}, "notes_on_the_results": {"notes": ["The plasma frequency is 10.09 eV along a, 9.25 along c and 8.11 along b, with a root mean square of 9.18. On their own k-mesh, these sums have 0.32 states per eV and atom at the Fermi level.", "The resistivity times λ is 6.64 × 10⁻¹⁶ Ω m² along a, 7.61 along c and 9.66 along b, with a harmonic mean of 7.78."]}, "run_times": {"this_property": ["r²SCAN single point with band energies (8 atoms, 375 k-points, bands at 102 k-points): 12 s on 4 vCPUs (AMD EPYC).", "r²SCAN single point with band energies, 12 runs (8 atoms, 375 k-points): from 4 s (bands at 282 k-points) to 29 s (bands at 1,430 k-points) on 16 vCPUs, summing to 2.2 min.", "BoltzTraP2, band interpolation and Boltzmann transport, 4 runs (8 atoms, 5 bands): from 9 s (102 irreducible k-points) to 27 s (1,961 irreducible k-points) on 4 vCPUs (Intel Xeon), summing to 62 s.", "BoltzTraP2, band interpolation and Boltzmann transport (8 atoms, 5 bands, 5,719 irreducible k-points): 2.0 min on 32 vCPUs (AMD EPYC).", "Together these used 1.7 vCPU-hours."]}}